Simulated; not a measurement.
{"material": "amorphous In₄₇Ga₃₇Zn₁₆ oxide", "family": "amorphous oxide semiconductors", "design": {"base": "In", "second": "Zn", "second_percent": 16, "third": "Ga", "third_percent": 37, "fourth": null, "fourth_percent": 0}, "nominal_atomic_percent": {"Ga": 15.29, "In": 19.42, "O": 58.68, "Zn": 6.61}, "method": "One cell of this glass, which learned potentials quenched from the melt and DFT then relaxed. One cell's values scatter about the glass's. Springs kept the hot anions from pairing. So fast a quench leaves more disorder than a real glass has, and the composition may really crystallise or unmix. VASP then calculated the cells in r²SCAN+rVV10 at one k-point, without spin. A cell counts as relaxed if no force is over 0.15 eV/Å. A learned potential proposes how the ions follow a strain or a field, and directions in which it slides are pinned. That can leave one cell's modulus a fifth too high. The moduli are Voigt's averages, an upper bound. Neighbours are counted within 1.32 times the cation's usual distance to its three nearest anions, and their means are over the cations. The mean bond length averages each kind of bond's median. The formation energy is from the elements' crystals and molecules, whose runs had their own cutoff and k-meshes, with no correction. The electrons' responses are plain r²SCAN's. ε∞ is from our DFT code, by perturbation theory on a 3×3×3 mesh, with the cells as VASP had relaxed them. The ions' part of κ is VASP's, with Born charges from a finite field at one k-point. The spectrum is VASP's, of independent electrons on a 3×3×3 mesh, with the empty bands raised by HSE06's shift. Tauc's line is fitted where α is 30,000 to 200,000 per cm, and no gap is given where it ends well below the cells' lowest transitions. The index is at 633 nm, from our DFT code's ε∞, with that spectrum's dispersion.", "check_against_measurements": {"summary": "Against measurements on dense films and bulk glasses of oxides and oxynitrides, this method's mean error, and its root-mean-square error in a change, were: density 1% low and 5% (45 cases); Young's modulus 18% low and 21% (29 cases); index 1% high and 3% (34 cases); dielectric constant κ 3% low and 37% (76 cases); Tauc gap 13% low and 23% (31 cases, and 1 with no value). Over amorphous materials of all sorts, they were 1% high and 2% for 50 bond lengths, and 1% high and 13% for 53 coordination numbers. No formation energy or thermal conductivity was compared. Those cases had ε∞ from VASP's finite field at one k-point, so the index and κ with our DFT code's ε∞ haven't been compared with measurements.", "properties": {"density": {"bar": "met", "least_change_taken_as_resolved": "12%"}, "Young's modulus": {"bar": "missed, with an error in a change of 21% (23% among films), against a bar of 11% and 64% for predicting no change", "least_change_taken_as_resolved": "26%"}, "refractive index": {"bar": "missed, with an error in a change of 4.1% among films, against a bar of 3.5% and 19% for predicting no change", "least_change_taken_as_resolved": "7%"}, "dielectric constant κ": {"bar": "missed, with an error in a change of 37% (45% among films), against a bar of 15% and 90% for predicting no change", "least_change_taken_as_resolved": "57%"}, "mean bond length": {"bar": "missed, with an error in a change of 2.7% among films, against a bar of 2% and 22% for predicting no change", "least_change_taken_as_resolved": "4%"}, "mean coordination number": {"bar": "missed, with an error in a change of 13% (15% among films), against a bar of 10% and 69% for predicting no change", "least_change_taken_as_resolved": "17%"}}}, "atoms_in_the_cell": {"Ga": 15, "In": 19, "O": 58, "Zn": 7}, "density_g_per_cm3": 6.266, "youngs_modulus_gpa": 112.697, "mean_coordination": 5.073, "mean_bond_length_angstrom": 2.056, "formation_energy_ev_per_atom": -1.825, "static_dielectric_constant": 14.43, "refractive_index": 2.109, "bulk_modulus_gpa": 89.478, "shear_modulus_gpa": 43.678, "electronic_dielectric_constant": 4.227, "hse06_gap_between_levels_at_gamma_ev": 2.23, "failures": [], "structure_from_the_learned_potential": {"cubic_cell_side_angstrom": 10.722, "positions_angstrom": {"Ga": [[0.119, 10.081, 10.422], [7.12, 1.804, 6.301], [4.701, 0.581, 4.171], [6.479, 9.64, 7.18], [9.019, 6.625, 3.195], [2.844, 4.575, 7.859], [3.718, 9.484, 6.925], [7.229, 1.412, 1.678], [8.751, 9.41, 1.92], [1.598, 10.409, 4.738], [4.44, 9.577, 2.042], [2.625, 2.876, 5.141], [3.901, 6.2, 1.314], [6.51, 9.607, 10.334], [8.143, 5.409, 8.988]], "In": [[5.473, 6.873, 8.543], [8.784, 3.887, 1.572], [3.07, 8.693, 10.224], [0.982, 2.345, 10.16], [5.669, 3.952, 10.346], [4.351, 1.728, 8.34], [8.547, 6.733, 6.153], [4.015, 2.104, 1.634], [4.57, 7.363, 4.53], [8.147, 1.739, 9.208], [1.448, 7.798, 2.646], [10.226, 3.503, 7.364], [1.117, 4.151, 2.499], [0.872, 7.682, 8.02], [5.536, 4.218, 3.615], [1.261, 0.562, 2.041], [0.693, 5.621, 10.391], [1.137, 6.024, 5.298], [9.471, 9.8, 6.931]], "O": [[7.961, 5.758, 4.411], [3.611, 3.204, 6.786], [7.148, 5.942, 7.496], [4.817, 9.734, 0.242], [7.48, 2.822, 0.307], [4.877, 5.448, 5.153], [8.771, 3.758, 8.801], [3.275, 8.105, 1.728], [7.554, 0.329, 10.679], [10.644, 3.986, 0.622], [6.725, 8.608, 8.794], [5.34, 6.476, 2.533], [8.938, 2.339, 5.888], [8.223, 0.22, 2.739], [8.581, 5.953, 1.553], [2.463, 7.575, 4.541], [4.116, 2.429, 4.014], [4.627, 4.889, 8.458], [5.307, 9.22, 3.665], [9.649, 6.42, 9.279], [0.742, 9.646, 3.309], [1.071, 2.679, 6.251], [4.95, 10.517, 7.86], [3.304, 0.156, 2.71], [2.11, 4.431, 4.282], [6.757, 5.711, 10.192], [0.487, 10.57, 6.196], [1.421, 4.161, 9.006], [7.848, 0.307, 7.508], [2.003, 2.496, 1.372], [10.334, 7.867, 6.412], [2.104, 6.106, 7.166], [2.506, 9.003, 8.149], [5.004, 8.148, 6.627], [6.548, 3.367, 5.426], [5.59, 0.886, 2.304], [10.092, 9.298, 8.928], [7.752, 8.806, 6.046], [10.075, 5.185, 6.179], [1.857, 10.2, 0.248], [4.649, 2.212, 10.342], [7.527, 8.453, 0.704], [6.36, 2.434, 7.99], [4.29, 6.928, 10.306], [2.047, 5.782, 1.457], [1.397, 1.457, 4.027], [1.334, 7.474, 10.006], [3.306, 10.541, 5.456], [7.255, 3.159, 2.849], [9.994, 3.456, 3.308], [0.111, 6.373, 3.39], [2.373, 1.381, 8.849], [8.482, 8.357, 3.395], [6.229, 0.41, 5.326], [10.45, 0.965, 0.582], [10.18, 8.804, 0.957], [4.604, 4.241, 1.518], [10.29, 1.671, 8.61]], "Zn": [[8.346, 3.824, 4.594], [6.795, 6.708, 1.278], [5.556, 4.376, 6.708], [9.068, 7.975, 10.205], [10.466, 2.106, 4.733], [7.234, 9.706, 4.219], [1.177, 1.068, 7.468]]}}, "structure_relaxed_by_dft": {"cubic_cell_side_angstrom": 10.693, "positions_angstrom": {"Ga": [[0.094, 10.069, 10.382], [7.11, 1.801, 6.302], [4.699, 0.572, 4.173], [6.462, 9.619, 7.156], [8.989, 6.6, 3.167], [2.83, 4.547, 7.818], [3.701, 9.464, 6.926], [7.209, 1.407, 1.682], [8.742, 9.398, 1.918], [1.616, 10.352, 4.704], [4.441, 9.564, 2.038], [2.622, 2.863, 5.111], [3.893, 6.186, 1.306], [6.494, 9.58, 10.299], [8.124, 5.391, 8.949]], "In": [[5.45, 6.851, 8.511], [8.759, 3.867, 1.572], [3.056, 8.686, 10.198], [0.977, 2.34, 10.138], [5.656, 3.932, 10.308], [4.348, 1.724, 8.337], [8.51, 6.711, 6.114], [4.009, 2.112, 1.656], [4.536, 7.352, 4.522], [8.152, 1.722, 9.196], [1.413, 7.795, 2.59], [10.226, 3.5, 7.355], [1.107, 4.148, 2.501], [0.848, 7.659, 8.007], [5.543, 4.232, 3.617], [1.249, 0.578, 2.031], [0.69, 5.606, 10.365], [1.118, 6.042, 5.275], [9.447, 9.771, 6.894]], "O": [[7.91, 5.731, 4.372], [3.623, 3.179, 6.754], [7.115, 5.918, 7.46], [4.798, 9.726, 0.227], [7.461, 2.814, 0.297], [4.851, 5.446, 5.156], [8.758, 3.736, 8.772], [3.269, 8.087, 1.722], [7.559, 0.315, 10.666], [10.609, 3.973, 0.615], [6.73, 8.57, 8.767], [5.331, 6.464, 2.543], [8.927, 2.316, 5.888], [8.213, 0.231, 2.763], [8.569, 5.933, 1.512], [2.429, 7.608, 4.513], [4.129, 2.431, 3.985], [4.603, 4.863, 8.456], [5.295, 9.197, 3.676], [9.637, 6.409, 9.223], [0.706, 9.631, 3.278], [1.079, 2.673, 6.246], [4.938, 10.483, 7.875], [3.273, 0.141, 2.723], [2.113, 4.441, 4.276], [6.739, 5.697, 10.157], [0.489, 10.539, 6.156], [1.394, 4.152, 8.965], [7.839, 0.301, 7.506], [2.0, 2.504, 1.372], [10.312, 7.836, 6.368], [2.091, 6.096, 7.14], [2.458, 9.009, 8.134], [4.98, 8.12, 6.622], [6.541, 3.362, 5.418], [5.568, 0.838, 2.298], [10.043, 9.264, 8.892], [7.728, 8.771, 6.02], [10.026, 5.158, 6.133], [1.84, 10.198, 0.238], [4.647, 2.184, 10.343], [7.502, 8.43, 0.717], [6.35, 2.432, 7.997], [4.278, 6.924, 10.266], [2.043, 5.761, 1.445], [1.416, 1.461, 4.02], [1.335, 7.458, 9.991], [3.312, 10.536, 5.461], [7.221, 3.133, 2.836], [9.966, 3.427, 3.304], [0.114, 6.338, 3.356], [2.375, 1.4, 8.832], [8.474, 8.334, 3.393], [6.213, 0.399, 5.348], [10.386, 0.979, 0.598], [10.166, 8.761, 0.949], [4.601, 4.245, 1.506], [10.277, 1.637, 8.594]], "Zn": [[8.349, 3.813, 4.602], [6.767, 6.686, 1.268], [5.538, 4.359, 6.7], [9.02, 7.944, 10.17], [10.446, 2.076, 4.733], [7.223, 9.681, 4.211], [1.195, 1.038, 7.446]]}}, "run_times": ["r²SCAN response to a field in our DFT code, 4 runs (97 to 99 atoms): 26 to 32 s each on one H100."]}